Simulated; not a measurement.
{"formula": "SiAs2Te4", "space_group": "R-3m", "property": "optical response and colour of a metal", "method": {"name": "r²SCAN+rVV10", "program": "dft", "known_error": "In our tests on 21 metals, its reflectance near 633 nm missed the measured one by 4 percentage points in the median, but by 19 to 28 in copper, TiN and AuAl₂, and in an earlier test by 38 in VN."}, "notes": ["The spectrum is that of independent particles, without local fields or spin–orbit coupling. The free electrons' damping isn't calculated, but taken as 0.1 eV. The transitions between bands are smeared by 0.1 eV, and their lifetimes, which would smooth peaks and dips, are left out.", "A reflectance is a flat surface's at normal incidence, and the colour is that of its mirror reflection in daylight. They and ε are means over polarisations. The film is free-standing and has that mean ε, and the sunlight is AM1.5G. The sphere is far smaller than the wavelength, and a value for a range is a mean over photon energy. The dip is the lowest clear local minimum from 390 to 750 nm, and its place is only rough.", "Local fields would change ε most for light polarised perpendicular to its layers."], "caution": "Some of these results are doubtful; see the notes after them.", "values": {"unscreened_plasma_energy_of_free_electrons_eV": null, "polarisation_of_plasmon_and_onset": "none, as they are those of the mean ε", "lowest_plasmon_eV": null, "interband_onset_eV": null, "reflectance_percent": {"450 nm": 80, "550 nm": 77, "633 nm": 71, "650 nm": 69}, "permittivity_at_633_nm": {"ε1": -9.0, "ε2": 53}, "dip_in_reflectance": {"wavelength_nm": 690, "reflectance_percent": 68}, "interband_ε2": {"0.5 eV": 68, "0.75 eV": 85, "1 eV": 113, "1.25 eV": 97, "1.5 eV": 55, "2 eV": 53, "3 eV": 11, "5 eV": 2.7}, "plasmonic_quality_−ε1/ε2_at_633_nm": 0.17, "colour_CIELAB": {"L*": 90, "a*": -2, "b*": -3, "C*": 4}, "sunlight_absorbed_by_an_opaque_piece_percent": 26, "daylight_through_a_10_nm_film_percent": 7, "width_of_hyperbolic_range_eV": 0.0, "absorption_of_a_small_sphere_in_water_um2_per_um3": {"400 to 700 nm": 6.1, "700 to 1350 nm": 2.1}, "mean_interband_ε2_from_800_to_2500_nm": 86}, "structure": {"cell": {"a": 4.058, "c": 39.458}, "sites": [["Si", "3a", 0, 0, 0], ["As", "6c", 0, 0, 0.4227], ["Te", "6c", 0, 0, 0.1294], ["Te", "6c", 0, 0, 0.2918]], "relaxed_in": "r²SCAN+rVV10", "starting_structure": "a calculated one from the Alexandria database"}, "ground_state": {"method": "r²SCAN+rVV10", "program": "dft", "energy_above_hull_meV_per_atom": 113, "magnetic_order": "none"}, "notes_on_the_results": {"notes": ["In this method it is a semimetal, whose few free carriers depend on how the Fermi level is smeared. Their plasma energy comes out about 0.7 eV (0.8 across c and 0.6 along c), which is too rough to count as a value, and the plasmon gets none either.", "Up to 8 eV, the mean ε₂ of the transitions between bands has a local peak of 112 at 1.0 eV. It is already over 1 at 0.3 eV, the lowest energy that is looked at, so no onset is given.", "At 633 nm, depending on the polarisation, it reflects 71% across c and 69% along c, a contrast of 2 points.", "The absorption of a small sphere of it in water has no strong, clear peak between 0.5 and 5 eV, but rises to 192 μm² per μm³ by 5 eV. The sphere's plasmon needs ε₁ near −3.5 and a small ε₂.", "From 6.38 eV to 7.30 eV, ε₁ is negative for one polarisation and positive for another. But to count as hyperbolic it has to be larger in size than ε₂ in both, and no such range is 0.05 eV wide. Within that stretch it comes nearest at 6.84 eV, where ε is −0.69 + 4.1i across c and 0.66 + 3.8i along c.", "The remaining notes are on the crystal's structure and ground state.", "The ground state's bands, in r²SCAN+rVV10, touch or overlap only slightly, and that functional can close a real gap."]}, "run_times": {"this_property": ["r²SCAN+rVV10 single point with independent-particle optics (7 atoms, 196 k-points, 52 empty bands): 9.5 min on 4 vCPUs (AMD EPYC)."]}}